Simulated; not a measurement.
{"formula": "Tl3Mn2HfSe6", "space_group": "C2/m", "property": "relaxed structure and formation energy", "method": {"name": "r²SCAN+rVV10", "program": "our DFT code"}, "notes": ["A learned potential took the relaxation's first steps, and DFT finished it. No distortion of lower symmetry was looked for, except any that an order of spins or orbitals brings, so the crystal may be unstable against one.", "The values with spin–orbit coupling rest on a further run, with no atom moved and the spins started along c. All the others leave it out. In our tests on six compounds, our DFT code and VASP differed by 0.01 eV per atom on average in the coupling's effect on the formation energy.", "The hull is built from a list of measured and predicted phases of these elements, in the same method. Most of those were relaxed by a learned potential and then loosely by DFT, which in a few left the potential's cell as it was.", "In our tests the cohesive energies of 22 transition metals missed by 0.4 eV per atom on average, and a compound carries its elements' errors in proportion.", "Without spin–orbit coupling, which lowers free atoms of Tl, Pb, Bi and Po, the cohesive energy is too high.", "The states at the Fermi level are averaged over about 0.1 eV.", "A label such as Tl1 counts that element's sites, in the structure's order.", "Our list of phases has no other structure of this formula, so none was compared.", "Without a U, r²SCAN+rVV10 can turn an insulating sulfide or selenide with moments into a metal, as r²SCAN did GaV₄S₈ in our tests, though most such metals had no gap in HSE06 either.", "r²SCAN+rVV10 can give a metal moments that are too large, or that the real one lacks, and can choose the wrong order."], "values": {"formation_energy_eV_per_atom": -0.878, "energy_above_hull_meV_per_atom": 16, "cohesive_energy_eV_per_atom": 3.95, "band_gap_eV": 0.0, "states_at_fermi_level_per_eV_per_atom": 0.32, "unenhanced_sommerfeld_coefficient_mJ_per_K2_per_mol_of_atoms": 0.76, "density_g_per_cm3": 7.73, "volume_Å3_per_atom": 24.63, "magnetic_order": "ferromagnetic", "kind_of_order_is_decided_in_this_method": true, "net_moment_μB_per_formula_unit": 9.13, "formation_energy_with_spin_orbit_eV_per_atom": -0.845, "band_gap_with_spin_orbit_eV": 0.0, "states_at_fermi_level_with_spin_orbit_per_eV_per_atom": 0.31, "dimensions_of_bonding": 3, "is_polar": false, "nearest_neighbours_Å": {"Hf–Se": 2.68, "Mn–Se": 2.68, "Tl–Se": 3.2}, "neighbours": {"Tl1": "6 Se (2 at 3.21 and 4 at 3.22 Å)", "Tl2": "6 Se (2 at 3.20, 2 at 3.21 and 2 at 3.23 Å)", "Mn": "6 Se at 2.68 Å [MnSe₆ octahedron, angles 87 to 93°]", "Hf": "6 Se at 2.68 Å [HfSe₆ octahedron, angles 87 to 93°]", "Se1": "1 Hf at 2.68 Å, 2 Mn at 2.68 Å and 3 Tl (2 at 3.20 and 1 at 3.21 Å)", "Se2": "2 Mn at 2.68 Å, 1 Hf at 2.68 Å and 3 Tl (1 at 3.21, 1 at 3.22 and 1 at 3.23 Å)"}, "shortest_distances_of_other_pairs_Å": {"Tl–Tl": 3.84, "Mn–Mn": 3.88, "Mn–Hf": 3.89}, "lowest_mixture_of_other_formulas": [{"formula": "Tl2HfSe3", "space_group": "P2_1/m", "share_of_atoms": 0.5, "formation_energy_eV_per_atom": -1.028, "structure_is_from": "the Materials Project"}, {"formula": "TlMnSe2", "space_group": "R-3m", "share_of_atoms": 0.333, "formation_energy_eV_per_atom": -0.674, "structure_is_from": "OQMD"}, {"formula": "MnSe", "space_group": "P6_3/mmc", "share_of_atoms": 0.167, "formation_energy_eV_per_atom": -0.93, "structure_is_from": "the Materials Project"}], "energy_above_that_mixture_meV_per_atom": 16}, "structure": {"cell": {"a": 6.73, "b": 11.673, "c": 7.846, "beta": 106.51}, "sites": [["Tl", "2a", 0, 0, 0], ["Tl", "4g", 0, 0.3356, 0], ["Mn", "4h", 0, 0.167, 0.5], ["Hf", "2d", 0, 0.5, 0.5], ["Se", "4i", 0.2314, 0, 0.6945], ["Se", "8j", 0.2315, 0.3333, 0.6946]], "relaxed_in": "r²SCAN+rVV10", "before_relaxation": {"source": "a calculated one from the Alexandria database", "space_group": "C2/m", "cell": {"a": 6.754, "b": 11.682, "c": 8.032, "beta": 106.29}, "sites": [["Tl", "2a", 0, 0, 0], ["Tl", "4g", 0, 0.3361, 0], ["Mn", "4h", 0, 0.1675, 0.5], ["Hf", "2d", 0, 0.5, 0.5], ["Se", "4i", 0.2264, 0, 0.6886], ["Se", "8j", 0.2308, 0.3317, 0.6899]]}}, "notes_on_the_results": {"notes": ["Through its 6 Se, each Tl shares edges with 6 Tl, 4 Mn and 2 Hf, and corners with 4 Mn and 2 Hf. Through its 6 Se, Mn shares edges with 6 Tl, 3 Mn and 3 Hf, and corners with 6 Tl. Through its 6 Se, Hf shares edges with 6 Tl and 6 Mn, and corners with 6 Tl.", "The formation energy is relative to hcp Tl, antiferromagnetic δ-Mn (lower in r²SCAN+rVV10 than its usual form), hcp Hf and trigonal Se.", "Its Fermi level lies about 0.6 eV below a gap of about 0.6 eV, with 1 hole between them for every 12 atoms."], "on_the_method": {"known_error": "On compounds with a large volume per atom in our tests, it missed measured formation enthalpies by 0.06 eV per atom and volumes by 1.7% on average. Its competing phases and elements may have used any of our builds. Put on one zero, their energies agreed within 0.13 meV per atom in nine of ten, but about one magnetic run in fifty ended in another state."}}, "run_times": {"relaxation_and_ground_state": ["The learned potential PET-OMat, first guess at the structure, which DFT may not use (12 atoms): 12 s on 4 vCPUs (AMD EPYC).", "Our DFT code, r²SCAN+rVV10 single point (12 atoms, 32 k-points, spin-polarised): 16 s on 4 vCPUs (Intel Xeon).", "Our DFT code, r²SCAN+rVV10 single point, 17 runs (spin-polarised): from 20 s (12 atoms, 192 k-points, light settings) to 18 min (48 atoms, 96 k-points) on 16 vCPUs (Intel Xeon), summing to 30 min.", "Our DFT code, r²SCAN+rVV10 relaxation, 6 runs (spin-polarised): from 55 s (12 atoms, 360 k-points, 4 steps) to 5.3 min (48 atoms, 48 k-points, 6 steps) on 16 vCPUs (Intel Xeon), summing to 14 min.", "Our DFT code, r²SCAN+rVV10 single point with band energies (12 atoms, 384 k-points, bands at 227 k-points, spin-polarised): 3.6 min on 16 vCPUs (Intel Xeon).", "Our DFT code, r²SCAN+rVV10 single point with density of states (12 atoms, 80 k-points, 640-point k-mesh for the density of states, spin-polarised): 36 s on 16 vCPUs (Intel Xeon).", "Our DFT code, r²SCAN+rVV10+SOC single point with density of states (12 atoms, 80 k-points, 640-point k-mesh for the density of states): 2.5 min on 16 vCPUs (Intel Xeon).", "Together these used 13 vCPU-hours."]}}